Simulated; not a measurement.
{"formula": "Mg2ZrPt3", "space_group": "P4/mmm", "property": "relaxed structure and formation energy", "method": {"name": "r²SCAN", "program": "our DFT code", "known_error": "On alloys and other crystals with few anions or none in our tests, it missed measured formation enthalpies by 0.05 eV per atom and volumes by 1.5% on average. Its competing phases and elements may have used any of our builds. Put on one zero, their energies agreed within 0.13 meV per atom in nine of ten, but about one magnetic run in fifty ended in another state."}, "notes": ["DFT took every step of the relaxation. No distortion of lower symmetry was looked for, except any that an order of spins or orbitals brings, so the crystal may be unstable against one.", "The values with spin–orbit coupling rest on a further run, with no atom moved and the spins started along c. All the others leave it out. In our tests on six compounds, our DFT code and VASP differed by 0.01 eV per atom on average in the coupling's effect on the formation energy.", "The hull is built from a list of measured and predicted phases of these elements, in the same method. Most of those were relaxed by a learned potential and then loosely by DFT, which in a few left the potential's cell as it was.", "In our tests the cohesive energies of 22 transition metals missed by 0.4 eV per atom on average, and a compound carries its elements' errors in proportion.", "The states at the Fermi level are averaged over about 0.1 eV.", "A label such as Pt1 counts that element's sites, in the structure's order.", "The formation energy is relative to hcp Mg, ω-Zr (lower in r²SCAN than its usual form) and fcc Pt.", "Our list of phases has no other structure of this formula, so none was compared."], "caution": "Some of these results are doubtful; see the notes after them.", "structure": {"cell": {"a": 3.049, "c": 10.578}, "sites": [["Mg", "2g", 0, 0, 0.3431], ["Zr", "1a", 0, 0, 0], ["Pt", "1d", 0.5, 0.5, 0.5], ["Pt", "2h", 0.5, 0.5, 0.1802]], "relaxed_in": "r²SCAN", "before_relaxation": {"source": "a calculated one from the Alexandria database", "space_group": "P4/mmm", "cell": {"a": 3.204, "c": 9.961}, "sites": [["Mg", "2g", 0, 0, 0.3438], ["Zr", "1a", 0, 0, 0], ["Pt", "1d", 0.5, 0.5, 0.5], ["Pt", "2h", 0.5, 0.5, 0.1765]]}}, "values": {"formation_energy_eV_per_atom": -0.953, "energy_above_hull_meV_per_atom": 57, "cohesive_energy_eV_per_atom": 5.31, "band_gap_eV": 0.0, "states_at_fermi_level_per_eV_per_atom": 0.35, "unenhanced_sommerfeld_coefficient_mJ_per_K2_per_mol_of_atoms": 0.82, "density_g_per_cm3": 12.25, "volume_Å3_per_atom": 16.39, "magnetic_order": "antiferromagnetic", "kind_of_order_is_decided_in_this_method": false, "net_moment_μB_per_formula_unit": 0.0, "formation_energy_with_spin_orbit_eV_per_atom": -0.922, "band_gap_with_spin_orbit_eV": 0.0, "states_at_fermi_level_with_spin_orbit_per_eV_per_atom": 0.37, "dimensions_of_bonding": 3, "is_polar": false, "nearest_neighbours_Å": {"Mg–Pt": 2.72, "Zr–Pt": 2.88}, "neighbours": {"Mg": "8 Pt (4 at 2.72 and 4 at 2.76 Å) and 4 Mg at 3.05 Å", "Zr": "8 Pt at 2.88 Å and 4 Zr at 3.05 Å [cuboctahedron]", "Pt1": "8 Mg at 2.72 Å and 4 Pt at 3.05 Å", "Pt2": "4 Mg at 2.76 Å, 4 Zr at 2.88 Å and 4 Pt at 3.05 Å"}, "shortest_distances_of_other_pairs_Å": {"Mg–Zr": 3.63}, "lowest_mixture_of_other_formulas": [{"formula": "MgPt", "space_group": "P4/mmm", "share_of_atoms": 0.667, "formation_energy_eV_per_atom": -0.912, "structure_is_by_analogy": true}, {"formula": "ZrPt", "space_group": "Cmcm", "share_of_atoms": 0.333, "formation_energy_eV_per_atom": -1.207, "structure_is_from": "the Materials Project"}], "energy_above_that_mixture_meV_per_atom": 57}, "notes_on_the_results": {"notes": ["Started from a learned potential's guess instead, DFT relaxes the crystal into another form, which isn't clearly lower.", "The magnetic order is undecided, since the lowest states are too close to rank with confidence. DFT often gives a metal weak moments that the real one lacks, so this one's may not be real."]}, "run_times": {"relaxation_and_ground_state": ["The learned potential PET-MAD, first guess at the structure, which DFT may not use (6 atoms): 23 s on 4 vCPUs (Intel Xeon).", "Our DFT code, r²SCAN single point, 28 runs: from 5 s (6 atoms, 324 k-points, light settings) to 39 s (12 atoms, 200 k-points, spin-polarised, light settings) on 4 vCPUs (AMD EPYC), summing to 6.9 min.", "Our DFT code, r²SCAN single point (12 atoms, 512 k-points, spin-polarised): 16 s on 16 vCPUs (AMD EPYC).", "Our DFT code, r²SCAN relaxation, 3 runs (6 atoms): from 12 s (144 k-points, 6 steps) to 20 s (384 k-points, 7 steps) on 4 vCPUs (AMD EPYC), summing to 50 s.", "Our DFT code, r²SCAN relaxation, 4 runs: from 8 s (6 atoms, 864 k-points, 5 steps) to 16 s (12 atoms, 512 k-points, spin-polarised, 4 steps) on 16 vCPUs (AMD EPYC), summing to 50 s.", "Our DFT code, r²SCAN single point with band energies (12 atoms, 512 k-points, bands at 126 k-points, spin-polarised): 19 s on 16 vCPUs (AMD EPYC).", "Our DFT code, r²SCAN single point with density of states (12 atoms, 98 k-points, 784-point k-mesh for the density of states, spin-polarised): 13 s on 16 vCPUs (AMD EPYC).", "Our DFT code, r²SCAN+SOC single point with density of states (12 atoms, 98 k-points, 784-point k-mesh for the density of states): 48 s on 16 vCPUs (AMD EPYC).", "Together these used 71 vCPU-minutes."]}}